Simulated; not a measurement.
{"formula": "BeCdSn2As4", "space_group": "I-42m", "property": "infrared spectrum", "method": {"name": "r²SCAN+rVV10, from the harmonic vibrations at Γ and the Born charges, with the response to a field in r²SCAN", "program": "dft", "known_error": "In our tests of r²SCAN on 200 measured infrared and Raman lines of 41 crystals, half of the frequencies were within 1.6% and nine in ten within 7%, soft ones worst, but no intensity was compared with a measurement."}, "notes": ["By symmetry, the optical modes are 2A1 + 2B1, seen in Raman spectra alone; 4B2 + 6E, seen in both Raman and infrared spectra; and A2, seen in neither.", "The lines are at their harmonic, transverse frequencies. Stability away from Γ wasn't calculated. Intensities are areas, averaged over directions and for a mole of the formula as it's written. A relative one has the largest as 100, and is null where symmetry forbids the line. Brackets give the direction of the field that is absorbed. Only the main shares of the kinetic energy are given. A line with no motion named may still stretch bonds.", "The remaining notes are on the crystal's structure and ground state.", "The ground state's two gaps alone don't show whether spin–orbit coupling has inverted the bands.", "With spin–orbit coupling a gap in r²SCAN+rVV10 is usually too narrow, unless the bands are inverted, so it needn't be nearer the real one than the gap without."], "caution": "Some of these results are doubtful; see the notes after them.", "values": {"infrared_active_lines": 10, "strongest_line_cm-1": 494, "its_intensity_km_per_mol": 406, "total_intensity_km_per_mol": 1539, "highest_polar_longitudinal_frequency_cm-1": 498, "lines": [{"frequency_cm-1": 58, "symmetry": "E (⊥ c)", "relative_intensity": 0, "raman_active": true, "kinetic_energy": "Cd 39%, As 35%, Sn 26%"}, {"frequency_cm-1": 78, "symmetry": "B1", "relative_intensity": null, "raman_active": true, "kinetic_energy": "Sn 71%, As 29%"}, {"frequency_cm-1": 80, "symmetry": "B2 (∥ c)", "relative_intensity": 4, "raman_active": true, "kinetic_energy": "Cd 66%, As 25%"}, {"frequency_cm-1": 107, "symmetry": "E (⊥ c)", "relative_intensity": 8, "raman_active": true, "kinetic_energy": "Sn 53%, As 44%"}, {"frequency_cm-1": 181, "symmetry": "E (⊥ c)", "relative_intensity": 33, "raman_active": true, "kinetic_energy": "As 39%, Cd 31%, Sn 26%", "motion": "stretches Cd–As"}, {"frequency_cm-1": 184, "symmetry": "A2", "relative_intensity": null, "raman_active": false, "kinetic_energy": "As 100%", "motion": "turns BeAs₄ groups"}, {"frequency_cm-1": 188, "symmetry": "A1", "relative_intensity": null, "raman_active": true, "kinetic_energy": "As 100%", "motion": "bends BeAs₄ groups"}, {"frequency_cm-1": 201, "symmetry": "B2 (∥ c)", "relative_intensity": 7, "raman_active": true, "kinetic_energy": "As 81%, Cd 17%", "motion": "bends BeAs₄ groups"}, {"frequency_cm-1": 204, "symmetry": "A1", "relative_intensity": null, "raman_active": true, "kinetic_energy": "As 100%", "motion": "stretches Be–As symmetrically"}, {"frequency_cm-1": 210, "symmetry": "E (⊥ c)", "relative_intensity": 12, "raman_active": true, "kinetic_energy": "As 64%, Sn 24%", "motion": "stretches Sn–As and Cd–As"}, {"frequency_cm-1": 221, "symmetry": "E (⊥ c)", "relative_intensity": 91, "raman_active": true, "kinetic_energy": "As 65%, Sn 35%", "motion": "stretches Sn–As"}, {"frequency_cm-1": 231, "symmetry": "B2 (∥ c)", "relative_intensity": 60, "raman_active": true, "kinetic_energy": "Sn 57%, As 42%", "motion": "stretches Sn–As"}, {"frequency_cm-1": 234, "symmetry": "B1", "relative_intensity": null, "raman_active": true, "kinetic_energy": "As 71%, Sn 29%", "motion": "bends BeAs₄ groups"}, {"frequency_cm-1": 465, "symmetry": "B2 (∥ c)", "relative_intensity": 63, "raman_active": true, "kinetic_energy": "Be 93%", "motion": "stretches Be–As antisymmetrically"}, {"frequency_cm-1": 494, "symmetry": "E (⊥ c)", "relative_intensity": 100, "raman_active": true, "kinetic_energy": "Be 93%", "motion": "stretches Be–As antisymmetrically"}]}, "structure": {"cell": {"a": 5.879, "c": 11.437}, "sites": [["Be", "2a", 0, 0, 0], ["Cd", "2b", 0, 0, 0.5], ["Sn", "4d", 0, 0.5, 0.25], ["As", "8i", 0.2242, 0.2242, 0.1113]], "relaxed_in": "r²SCAN+rVV10", "starting_structure": "a calculated one from the Alexandria database"}, "ground_state": {"method": "r²SCAN+rVV10", "program": "dft", "energy_above_hull_meV_per_atom": 10, "magnetic_order": "none"}, "notes_on_the_results": {"notes": ["The second strongest line, at 221 cm⁻¹, is 91% as strong as the strongest, so a small error could make them change places.", "The Born charges, as means over directions and each element's atoms, are 1.19 for Be, 1.88 for Cd, 2.54 for Sn and −2.04 for As.", "Spin–orbit coupling may invert the bands, and these values, which leave it out, could then be far off.", "The remaining notes are on the crystal's structure and ground state.", "In r²SCAN+rVV10, a gap as narrow as this crystal's is often half the real one, or less."]}, "run_times": {"this_property": ["r²SCAN+rVV10 finite-difference Γ-point phonons with their ground state (8 atoms, 200 k-points): 65 s on 16 vCPUs (AMD EPYC).", "r²SCAN DFPT permittivity and Born charges with their ground state (8 atoms, 200 k-points, further k-points of its own for the field's response): 82 s on 16 vCPUs (AMD EPYC).", "Together these used 39 vCPU-minutes."]}}